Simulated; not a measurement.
{"formula": "HgCd2S3", "space_group": "Cmc2_1", "property": "spontaneous polarisation and its reversal", "method": {"name": "r²SCAN+rVV10, by the Berry phase along a path from a relaxed non-polar structure, at 0 K", "program": "The DFT code, with our own scripts for that structure, the path, the branch and the barrier", "known_error": "In our tests on 22 ferroelectric phases, the polarisation at 0 K was typically 28% from the one measured at finite temperature and usually too high, by half or more in all five with barriers under 5 meV per atom. At worst it was 6.6 times the measured one in SrBi₂Ta₂O₉ and 3.5 times in Sn₂P₂S₆, or 1.9 and 2.3 times other published values, which we took up only after seeing those misses. No measurement tests the barrier or the field."}, "notes": ["The polarisation is the change from the reference, a non-polar structure halfway to the reversed crystal, on the one branch that the Berry phase follows over 7 points of a path from there to the crystal, which are interpolated and not relaxed. It is the charge that this route carries, and one that moves other atoms, or turns whole molecules, can give another size or the opposite sign.", "The reference was relaxed with its symmetry held, and is given with its own axes, origin and order of sites.", "The shifts of the crystal's sites run from the reference to the crystal, and are measured from the mean of the S atoms.", "The reference is the top of the path. Another route could be easier.", "The ideal field comes from the path's steepest slope of the energy against the polarisation, with the whole crystal turning over at once. Real crystals switch at far lower fields, by moving the walls between domains, if they don't break down first.", "Of six far references that were found, DFT was given only the two that a learned potential, PET-OMat, chose after relaxing each itself. No value here is the potential's.", "Spin–orbit coupling, which the path leaves out, may narrow the gap along it, and if it closes the gap the polarisation doesn't hold.", "The tests that give the known error had no compound of Hg.", "Beside a near reference, a far one is taken for the top of the polar well only where a firm path with a low barrier leads to it.", "The remaining notes are on the crystal's structure and ground state.", "Without spin–orbit coupling, a narrow gap in r²SCAN+rVV10 of a compound of Sb, Te, Hg or Tl can be too wide as well as too narrow."], "caution": "Some of these results are doubtful; see the notes after them.", "values": {"spontaneous_polarisation_μC_per_cm2": 52.9, "switching_barrier_upper_bound_meV_per_atom": 80.8, "polar_well_depth_upper_bound_meV_per_atom": 80.8, "ideal_switching_field_upper_bound_MV_per_cm": 19.4, "its_components_along_the_axes_μC_per_cm2": {"c": -52.9}, "quanta_between_branches_μC_per_cm2": {"c": 35.8}, "shifts_along_the_polarisation_Å": {"Hg": 0.84, "Cd": 0.84, "S1": 0.02, "S2": -0.01}, "reference_band_gap_eV": 0.68, "reference_energy_above_the_crystal_meV_per_atom": 80.8, "reference_structure": {"space_group": "Cmcm", "cell": {"a": 13.118, "b": 7.579, "c": 5.844}, "sites": [["Hg", "4c", 0, 0.1655, 0.25], ["Cd", "8g", 0.1665, 0.6672, 0.25], ["S", "4c", 0, 0.8325, 0.25], ["S", "8g", 0.1671, 0.3342, 0.25]]}}, "structure": {"cell": {"a": 12.447, "b": 7.189, "c": 6.767}, "sites": [["Hg", "4a", 0, 0.1678, 0], ["Cd", "8b", 0.1669, 0.3331, 0.4997], ["S", "4a", 0, 0.1683, 0.6216], ["S", "8b", 0.1679, 0.3351, 0.125]], "relaxed_in": "r²SCAN+rVV10", "starting_structure": "a calculated one from the Alexandria database"}, "ground_state": {"method": "r²SCAN+rVV10", "program": "dft", "energy_above_hull_meV_per_atom": 17, "magnetic_order": "none"}, "notes_on_the_results": {"notes": ["The path has a gap at every point that was calculated.", "The search went on to far references, which take a large shear, or a shift of over 1.2 Å for some atom or 0.56 Å as a root mean square. Their paths' values are printed only for comparison, since a real crystal may well not switch by so long a route.", "A far one, in space group C2/c, lies 99.9 meV per atom above the crystal. Its unrelaxed path's barrier is 266 meV per atom, and it carries 54.5 μC/cm².", "A far one, in space group I4/mmm, lies 66.4 meV per atom above the crystal. It gives no polarisation, since it has no gap, or one under 0.15 eV, in r²SCAN+rVV10 (whose gaps are usually too narrow)."]}, "run_times": {"this_property": ["r²SCAN+rVV10 relaxation, 6 runs (12 atoms): from 6 s (72 k-points, 2 steps) to 22 s (72 k-points, 13 steps) on 16 vCPUs (AMD EPYC), summing to 78 s.", "r²SCAN+rVV10 single point (12 atoms, 175 k-points): 22 s on 4 vCPUs (AMD EPYC).", "r²SCAN+rVV10 single point, 2 runs (12 atoms): 9 s (144 k-points) and 11 s (378 k-points) on 16 vCPUs (AMD EPYC).", "r²SCAN+rVV10 single point with band energies, 4 runs (12 atoms): from 7 s (80 k-points, bands at 32 k-points) to 15 s (80 k-points, bands at 115 k-points) on 16 vCPUs (AMD EPYC), summing to 40 s.", "r²SCAN+rVV10 single point with band energies (12 atoms, 30 k-points, bands at 17 k-points): 12 s on 4 vCPUs (AMD EPYC).", "r²SCAN+rVV10 single point with Berry-phase polarisation, 7 runs (12 atoms, 150 k-points): 69 to 93 s each on 4 vCPUs (AMD EPYC), summing to 10 min.", "r²SCAN+rVV10 single point with Berry-phase polarisation, 9 runs (12 atoms, 150 k-points): 40 to 74 s each on 16 vCPUs (AMD EPYC), summing to 7.2 min.", "The learned potential PET-OMat, screening of polarisation-switching paths (12 atoms, 6 paths): 36 s on 4 vCPUs (AMD EPYC).", "Together these used 3.3 vCPU-hours."]}}